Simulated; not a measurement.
{"material": "A free film of monoclinic (P2₁/c) Hf0.5Zr0.5O2 with (-111) faces, 5 layers of cations thick, at its crystal's own lattice, with 1 × (HF taken up) on each face of the cell", "series": ["A free film of monoclinic (P2₁/c) Hf0.5Zr0.5O2 with (-111) faces, 5 layers of cations thick, at its crystal's own lattice, with both faces ended alike. What changes is the ending.", "A free film of a compound in the phase monoclinic (P2₁/c) with (-111) faces, 5 layers of cations thick, at its crystal's own lattice, with 1 × (HF taken up) on each face of the cell. What changes is the compound.", "A free film of monoclinic (P2₁/c) Hf0.5Zr0.5O2 with (-111) faces, 5 layers of cations thick, at its crystal's own lattice, with n × (HF taken up) on each face of the cell. What changes is the number n.", "A free film of Hf0.5Zr0.5O2 with faces that come from the fluorite cube's {111}, 5 layers of cations thick, at its crystal's own lattice, with 1 × (HF taken up) on each face of the cell. What changes is the phase and its face."], "method": "Plane-wave PAW DFT in VASP 6.6.1, with static nuclei and a 600 eV cutoff, on a neutral periodic film of Zr10Hf10O40H2F2 with 14 Å of vacuum and a dipole correction. It was cut from the crystal's r²SCAN+rVV10 structure (indexed on a cell of 5.107, 5.209 and 5.268 Å at 90.0°, 99.2° and 90.0°), with a face of 6.726 × 7.295 Å at 63.6°. Hf and Zr fill alternate planes, which cross the film. Energies are on a 1×2 k-mesh that is shifted off Γ. Levels are on a 2×2 one with Γ, which can miss a band's edge, and so are HSE06's energies, as differences from r²SCAN+rVV10's. One-shot HSE06 is HSE06's energy and levels on r²SCAN+rVV10's orbitals, without self-consistency. There is no vibrational energy, substrate or electrode. The learned potential PET-MAD, with an electrostatic term of ours, relaxed 846 arrangements of a face on 1 cut of the crystal, with the inside held, and then 48 whole films. It also relaxed 3 starts made from the forms that like films take at another thickness or strain, in a smaller cell or in a like compound, or from its own with Hf and Zr exchanged. With steps from PET-MAD, r²SCAN+rVV10 relaxed 4 structures, and this is the lowest that keeps the phase. The others ended +0.00, +0.08 and +0.09 eV from it. No larger cell was searched, and no other phase unless this film or a like one fell into it. Every atom was free, with no symmetry. The other functionals' values are single points on that structure and on its crystal's. By our own marks, a film keeps its phase if at most a twentieth of its middle layers' bonds break, as few are new, and as vectors they lie within 0.42 Å of the crystal's on average. A bond that moves by over 1.2 Å counts as broken.", "known_errors": ["We have no measured energy for this sort of ending.", "The crystals' ionisation energies in HSE06, one-shot or self-consistent, against 9 from photoemission on oxides and GaN: 7% off on average (our mark is 10%), and 3 are too large in size; the changes between them are 71% off (mark 50%), and 24 of 27 go the right way. This missed our marks.", "A search with twice the effort, from another seed, found a lower form, by over 0.02 J/m², in 3 of 34 films with an ending or moved ions that keep their phase. The largest gain was 0.09 J/m², or 8% of their mean surface energy.", "The records give the forms so found, but a film with no such start may have missed as much.", "With hydrogen on the faces, the levels depend on which of several nearly tied arrangements is lowest. In 33 of our first 94 watered films with several forms, those within 0.1 eV of each other differed by over 0.5 eV in the vacuum's step, and by up to 1.9 eV, or 30% of an ionisation energy.", "In PBEsol, Quantum ESPRESSO's energies for each area differ from VASP's by 1.1% on average, in 82 of our bare films.", "On average over the 306 of our bare Hf0.5Zr0.5O2 films that had both, one-shot HSE06 differs from self-consistent HSE06 by 0.2% in the energy for each area, +0.05 eV (+0.6%) in the ionisation energy and +0.13 eV (+2.4%) in the gap."], "thickness_at_the_crystal's_density_nm": 1.57, "r²SCAN+rVV10_phase": "Of the 50 bonds that its middle has as cut, it has broken 0, and it has made 0 new. As vectors they lie 0.02 Å from the crystal's. The coordination there is 6.7. So it keeps its phase.", "energies": {"about": "The film's energy over that of its crystal and the gases, for the area of its two faces, so it's their mean. The cell takes up 2 HF, as free molecules at 0 K.", "surface_energy_J_per_m2": {"r²SCAN+rVV10": 0.637, "r²SCAN": 0.461, "PBEsol": 0.454, "LDA": 0.542, "one-shot HSE06": 0.437, "spread_as_percent_of_the_main_value": 31}, "the_compound's_usual_phase": "monoclinic (P2₁/c)", "the_film's_energy_over_that_phase's_crystal_and_the_gases_meV_per_cation": {"r²SCAN+rVV10": 174.8, "r²SCAN": 126.6, "PBEsol": 124.7, "LDA": 148.9, "one-shot HSE06": 119.8}, "coverage": "2.27 × (HF taken up) per nm²", "energy_of_the_change_from_the_bare_film_eV": {"for": "each (HF taken up)", "r²SCAN+rVV10": -2.173, "r²SCAN": -2.017, "PBEsol": -1.845, "LDA": -2.193, "one-shot HSE06": -1.772, "methods_agree_on_the_sign": "yes"}}, "r²SCAN+rVV10_stress": {"about": "The film's stress beyond its crystal's, as the mean of its two faces. It's positive where a face would shrink, and x is along the cell's first axis.", "surface_stress_N_per_m": {"xx": 2.98, "yy": 3.19, "xy": -0.81}}, "levels_eV": {"the_top's_vacuum_over_the_bottom's": {"r²SCAN+rVV10": 0.08, "r²SCAN": 0.08, "PBEsol": 0.08, "LDA": 0.08}, "about_the_edges": "Against the vacuum beside each face. The film's own edges are its last filled and first empty levels, wherever in the film they lie. The crystal's edges are those of the bulk, placed by the mean potential at the middle layers' cations, so they leave out surface states and confinement.", "the_film's_own_edges": {"r²SCAN+rVV10": {"top": {"ionisation_energy": 6.9, "electron_affinity": 2.47}, "bottom": {"ionisation_energy": 6.82, "electron_affinity": 2.39}, "gap": 4.42}, "one-shot HSE06": {"top": {"ionisation_energy": 7.64, "electron_affinity": 2.02}, "bottom": {"ionisation_energy": 7.56, "electron_affinity": 1.94}, "gap": 5.61}}, "the_crystal's_edges": {"r²SCAN+rVV10": {"top": {"ionisation_energy": 6.83, "electron_affinity": 2.56}, "bottom": {"ionisation_energy": 6.75, "electron_affinity": 2.48}, "gap": 4.27}, "one-shot HSE06": {"top": {"ionisation_energy": 7.56, "electron_affinity": 2.11}, "bottom": {"ionisation_energy": 7.48, "electron_affinity": 2.03}, "gap": 5.44}}, "change_in_the_crystal's_ionisation_energy_from_the_bare_film_as_the_faces'_mean": {"r²SCAN+rVV10": -0.42, "one-shot HSE06": -0.42, "methods_agree_on_the_sign": "yes"}}, "r²SCAN+rVV10_structure": {"about": "Coordinations are Hoppe's effective ones, with their weighted bond lengths. An anion's charge is Bader's, with its hydrogens'. A face's anions are those down to 1.2 Å under its outer layer of cations.", "space_group_within_0.05_A": "P1", "its_cut_leaves_two_like_faces": true, "the_crystal": {"coordination": 6.7, "bond_A": 2.134, "bader_charge_e": 2.67, "anions": ["4 O on 3 cations at 2.09 Å, -1.31 e", "4 O on 4 cations at 2.20 Å, -1.36 e"]}, "layers_of_cations_from_the_top": {"coordination": [6.2, 6.8, 6.7, 6.8, 6.2], "bond_A": [2.129, 2.136, 2.134, 2.136, 2.131], "bader_charge_e": [2.66, 2.67, 2.66, 2.67, 2.66]}, "spacings_between_them_A": [3.121, 3.142, 3.143, 3.13], "their_changes_from_the_crystal's_percent": [-0.8, -0.1, -0.1, -0.5], "each_face's_anions_and_any_foreign_ones_inside": {"top": ["1 F on 1 cation at 2.03 Å, -0.78 e", "4 O on 3 cations at 2.13 Å, -1.32 e", "2 O on 4 cations at 2.18 Å, -1.35 e", "1 OH on 2 cations at 2.17 Å, -0.68 e"], "bottom": ["1 F on 1 cation at 2.07 Å, -0.79 e", "5 O on 3 cations at 2.13 Å, -1.31 e", "2 O on 4 cations at 2.18 Å, -1.34 e", "1 OH on 2 cations at 2.18 Å, -0.68 e"]}, "cell_A": [[6.726, 0.0, 0.0], [3.239, 6.537, 0.0], [0.0, 0.0, 30.6]], "fractional_positions": {"H": "0.8635 0.1284 0.7720; 0.8462 0.7512 0.2280", "F": "0.3239 0.9496 0.7565; 0.3844 0.9189 0.2446", "O": "0.7827 0.2239 0.7493; 0.1559 0.3626 0.7299; 0.7066 0.8885 0.7241; 0.3884 0.5450 0.7193; 0.1050 0.9063 0.6922; 0.7901 0.5504 0.6843; 0.3539 0.0801 0.6749; 0.6863 0.2244 0.6651; 0.0977 0.5883 0.6432; 0.4526 0.7232 0.6320; 0.0040 0.2489 0.6249; 0.6962 0.8946 0.6117; 0.4163 0.2670 0.5927; 0.0963 0.9175 0.5817; 0.6575 0.4415 0.5750; 0.0084 0.5686 0.5623; 0.4058 0.9503 0.5408; 0.7590 0.0861 0.5291; 0.3135 0.6123 0.5214; 0.0023 0.2576 0.5089; 0.7241 0.6295 0.4909; 0.4033 0.2800 0.4792; 0.9649 0.8039 0.4721; 0.3149 0.9339 0.4596; 0.7106 0.3172 0.4382; 0.0660 0.4489 0.4262; 0.6211 0.9750 0.4187; 0.3095 0.6203 0.4068; 0.0297 0.9935 0.3886; 0.7136 0.6443 0.3756; 0.2709 0.1671 0.3691; 0.6217 0.2955 0.3577; 0.0316 0.6664 0.3342; 0.3673 0.8102 0.3263; 0.9264 0.3425 0.3167; 0.6143 0.9826 0.3061; 0.3349 0.3424 0.2797; 0.0034 0.0076 0.2768; 0.5671 0.5251 0.2715; 0.9292 0.6627 0.2515", "Hf": "0.5059 0.2158 0.7154; 0.4660 0.7763 0.7030; 0.8087 0.5827 0.6145; 0.7696 0.1331 0.6007; 0.1179 0.9467 0.5115; 0.0769 0.4969 0.4978; 0.4232 0.3093 0.4096; 0.3862 0.8590 0.3950; 0.7201 0.6731 0.3054; 0.6865 0.2251 0.2952", "Zr": "0.0294 0.6674 0.7061; 0.0004 0.2167 0.6957; 0.3344 0.0323 0.6055; 0.2968 0.5806 0.5915; 0.6439 0.3939 0.5030; 0.6036 0.9428 0.4892; 0.9525 0.7576 0.3995; 0.9123 0.3075 0.3865; 0.2520 0.1157 0.2970; 0.2141 0.6801 0.2838"}}, "run_times": ["a crystal's r²SCAN+rVV10 relaxation in VASP, with steps from PET-MAD (12 atoms): 255 s on 16 vCPUs (AMD EPYC).", "a search of the faces with the learned potential PET-MAD, 5 runs (60 to 64 atoms): 226 to 907 s each on 16 vCPUs (AMD EPYC, Intel Xeon).", "a film's r²SCAN+rVV10 relaxation in VASP, with steps from PET-MAD, 5 runs (60 to 64 atoms): 652 to 1,096 s each on 16 vCPUs (AMD EPYC, Intel Xeon).", "relaxations with the learned potential PET-MAD, 3 runs (60 to 64 atoms): 34 to 37 s each on 8 vCPUs (AMD EPYC, Intel Xeon).", "a film's single points in VASP, in r²SCAN+rVV10, r²SCAN, PBEsol and the LDA, with Bader's charges by critic2, 2 runs (60 to 64 atoms): 1,155 to 1,228 s each on 16 vCPUs (AMD EPYC).", "a film's one-shot HSE06 single point in VASP, after one in r²SCAN+rVV10, 2 runs (60 to 64 atoms): 1,235 to 1,676 s each on 16 vCPUs (AMD EPYC, Intel Xeon).", "a crystal's single points in VASP, in r²SCAN+rVV10, r²SCAN, PBEsol and the LDA, with Bader's charges by critic2 (12 atoms): 233 s on 8 vCPUs (AMD EPYC).", "a crystal's one-shot HSE06 single point in VASP, after one in r²SCAN+rVV10, 2 runs (12 atoms): 210 to 269 s each on 8 vCPUs (AMD EPYC).", "a crystal's single points in VASP, in r²SCAN+rVV10, r²SCAN, PBEsol and the LDA, with Bader's charges by critic2 (12 atoms): 322 s on 16 vCPUs (AMD EPYC).", "a molecule's r²SCAN+rVV10 relaxation in VASP, and its single points in the other functionals (2 atoms): 496 s on 16 vCPUs (AMD EPYC)."]}